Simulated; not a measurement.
{"formula": "Mn2NbSe6", "space_group": "C2/m", "property": "electric field gradients and quadrupole couplings", "method": {"name": "r²SCAN+rVV10", "program": "dft", "known_error": "In our tests on 74 crystals, none a known magnet or with a U, 83 quadrupole couplings lay typically 10% from the measured ones, but small ones can be far off, and in four salts with nearly degenerate d orbitals Fe's Mössbauer splittings were mostly 1.6 to 3 times too large."}, "notes": ["The gradients are for atoms at rest. Vzz is the tensor's principal value of largest size. A coupling is the size of eQVzz/h, for the isotope's tabulated quadrupole moment Q (Stone, IAEA, INDC(NDS)-0833, 2021). A site's number counts its element's sites in the structure's order.", "The gradients are those of the magnetic state, whose order, uneven filling of the orbitals or slight distortion can give a site a gradient or an asymmetry that the structure's symmetry forbids. Where it makes a site's atoms differ, the largest is given. An NQR line leaves out the hyperfine field of that order, which would split it.", "The remaining notes are on the crystal's structure and ground state.", "Without a U, r²SCAN+rVV10 can turn an insulating sulfide or selenide with moments into a metal, as r²SCAN did GaV₄S₈ in our tests, though most such metals had no gap in HSE06 either.", "r²SCAN+rVV10 can give a metal moments that are too large, or that the real one lacks, and can choose the wrong order."], "caution": "Some of these results are doubtful; see the notes after them.", "values": {"sites": {"Mn": {"Vzz_1e21_V_per_m2": 1.38, "asymmetry": 0.09, "isotope": "55Mn", "quadrupole_coupling_size_MHz": 11.0, "highest_NQR_line_MHz": 3.29}, "Nb": {"Vzz_1e21_V_per_m2": 6.1, "asymmetry": 0.78, "Vzz_axis": "along b", "isotope": "93Nb", "quadrupole_coupling_size_MHz": 47.2, "highest_NQR_line_MHz": 7.47}, "Se1": {"Vzz_1e21_V_per_m2": -7.38, "asymmetry": 0.18}, "Se2": {"Vzz_1e21_V_per_m2": -14.5, "asymmetry": 0.0}, "Se3": {"Vzz_1e21_V_per_m2": 11.3, "asymmetry": 0.27}}}, "structure": {"cell": {"a": 13.425, "b": 3.561, "c": 8.561, "beta": 106.36}, "sites": [["Mn", "4i", 0.3322, 0, 0.6672], ["Nb", "2a", 0, 0, 0], ["Se", "4i", 0.1448, 0, 0.5235], ["Se", "4i", 0.1967, 0, 0.1415], ["Se", "4i", 0.4735, 0, 0.2061]], "relaxed_in": "r²SCAN+rVV10", "starting_structure": "a calculated one from the Alexandria database"}, "ground_state": {"method": "r²SCAN+rVV10", "program": "dft", "energy_above_hull_meV_per_atom": 43, "magnetic_order": "ferromagnetic"}, "notes_on_the_results": {"notes": ["By Löwdin's projections, Nb's d orbitals hold 3.94 electrons, and dxy + dx²−y² − (dxz + dyz)/2 − dz² is +0.10, with z along the axis of Vzz. These counts move charge from anions to cations, so they compare only between sites with like neighbours, and to about 0.03 electron. A positive imbalance makes Vzz more positive, but uneven p orbitals, which aren't counted, often outweigh it.", "At Mn, Se1, Se2 and Se3, a coarser mesh of k-points may change the gradient by up to a quarter, or by 0.04 × 10²¹ V/m² where it is small."]}, "run_times": {"this_property": ["r²SCAN+rVV10 single point with electric field gradients, 2 runs (9 atoms, spin-polarised): 1.7 min (972 k-points) and 3.6 min (2,304 k-points) on 16 vCPUs (AMD EPYC).", "r²SCAN+rVV10 single point (9 atoms, 640 k-points, spin-polarised): 77 s on 16 vCPUs (AMD EPYC).", "Together these used 1.8 vCPU-hours."]}}